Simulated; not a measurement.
{"formula": "NdCuS2", "space_group": "P2_1/c", "property": "point defect", "of": {"defect": "Cu on Nd's site"}, "method": {"name": "DD-RSH-CAM supercell at one k-point, with the atoms held where r²SCAN left them after a search in PBEsol, and corrected for its size", "program": "VASP 6.6.1, with our DFT code for the band gap and the permittivities, and pydefect 0.10.1 for the correction"}, "notes": ["Charges from 0 to −4 were calculated, in a supercell of 48 atoms whose images lie 9.7 Å apart. There, at one mean-value k-point, away from Γ, VASP relaxed 24 defect structures with PBEsol, and then, with r²SCAN, the best at each charge that the defect held. A relaxation stops, often at its first step in the second functional, once it is predicted to gain under 4 meV more in the first or 8 meV in the second, and that gain is counted. One that runs out of steps may have up to 50 meV left. The size correction (after Kumagai and Oba) uses a static permittivity of 16.0 to 19.3 by axis.", "Where Cu has a partly filled d or f shell, its levels are less sure, since its structures and spins come from semilocal functionals, and a hybrid too can misplace such a shell.", "The remaining notes are on the crystal's structure and ground state.", "Nd is calculated as trivalent, with its 4f electrons held in the core, so their moment and levels are left out. Its PAW file is pslibrary's, regenerated with an added f projector that was set by agreement with VASP.", "r²SCAN puts Cu's and Ag's filled d levels too high, so such a compound's gap is typically 0.6 to 1.1 eV too narrow, and can close."], "caution": "Some of these results are doubtful; see the notes after them.", "structure": {"cell": {"a": 6.522, "b": 7.19, "c": 6.863, "beta": 97.74}, "sites": [["Nd", "4e", 0.191, 0.0514, 0.3013], ["Cu", "4e", 0.4232, 0.6594, 0.4465], ["S", "4e", 0.0861, 0.7256, 0.4983], ["S", "4e", 0.4128, 0.1154, 0.7239]], "relaxed_in": "r²SCAN", "starting_structure": "a measured one from the Crystallography Open Database"}, "values": {"host_band_gap_eV": 2.33, "further_charges_may_be_stable": true}, "ground_state": {"method": "r²SCAN", "program": "our DFT code", "energy_above_hull_meV_per_atom": 0, "magnetic_order_without_4f_moments": "none"}, "notes_on_the_results": {"notes": ["VASP then ran DD-RSH-CAM on four of the defect's structures and on the perfect cell, with the atoms held. Those are the states that were stable in r²SCAN or might become so, with any other spin that lay lowest in PBEsol but that neither of the two could hold, and the hybrid hasn't tested any other charge. The valence-band top is the perfect cell's highest level, moved by r²SCAN's step from its k-point to the true top, and the gap of 2.3 eV is DD-RSH-CAM's by our DFT code. The 4f electrons of Nd are held in the core, so any band edge, level or trapping that they would bring is left out. DD-RSH-CAM's share of exact exchange falls from 100% at short range to 12% at long range, which is the inverse of the crystal's electronic permittivity, and is half way between at 0.4 Å. In our tests DD-RSH-CAM gives Cu₂O its measured gap, but makes those of CuCl, CuBr and CuI 0.5 to 0.8 eV too wide.", "As the Fermi level rises through the gap, the defect's charge goes from 0 to −1, then −2. (0/−1) isn't settled: at a charge of 0, a further hole may well be held like the one before it, but this method can't show by how much. (−1/−2) lies 1.65 eV above the valence-band top and 0.68 eV below the conduction-band bottom. It isn't known whether the defect can turn positive.", "Counting from the valence-band top, the study from r²SCAN's energies, in HSE06's gap of 2.1 eV, has (0/−1) at 0.57 eV; (−1/−2) at 1.10 eV. That puts (0/−1) 1.50 eV and (−1/−2) 0.96 eV below HSE06's conduction-band bottom.", "At a charge of −2, it has 4 S at 2.26 to 2.93 Å and 1 Cu at 2.73 Å, where Nd had 7 S at 2.83 to 3.10 Å and 3 Cu at 3.29 to 3.39 Å (of which 3 Cu are now 4.00 to 4.71 Å away and 4 S are now 3.17 to 4.89 Å away), and lies 2.1 Å off the site. At a charge of −1, with one unpaired electron and 79% of the atoms' spin on one Cu, it has 4 S at 2.31 to 2.57 Å, where Nd had 7 S at 2.83 to 3.10 Å and 3 Cu at 3.29 to 3.39 Å (of which 3 Cu are now 3.53 to 4.15 Å away and 3 S are now 3.83 to 4.03 Å away), and lies 1.2 Å off the site.", "These further numbers aren't settled. By DD-RSH-CAM's own states, at 0, −1 and −2, (0/−1) lies 0.46 eV inside the valence band.", "At a charge of −2 it has moved so far that it is really an interstitial beside a vacancy. Only the nearest neighbours are listed, so longer bonds may be left out.", "The remaining notes are on the crystal's structure and ground state.", "Learned potentials relaxed some other structures of this formula and put them higher, and DFT didn't calculate them, so one may still be lower."], "on_the_method": {"known_error": "This sort of defect wasn't checked systematically, but donors' levels deeper than 0.1 eV were 0.4 eV from measured ones on average, and anion vacancies' 0.2 eV."}}, "run_times": {"this_property": ["Our DFT code, r²SCAN DFPT permittivity and Born charges with their ground state (16 atoms, 90 k-points, 384-point k-mesh for the field's response in a reduced basis): 7.3 min on 16 vCPUs (AMD EPYC).", "Our DFT code, RPA@r²SCAN dielectric matrix at one q-point with its ground state (16 atoms, 2 k-points, 1,330 empty bands, 150 eV screening cutoff): 25 s on 16 vCPUs (AMD EPYC).", "Our DFT code, DD-RSH-CAM single point (16 atoms, 54 k-points): 5.4 min on 16 vCPUs (Intel Xeon).", "Our DFT code, DD-RSH-CAM's screened stand-in single point with band energies (16 atoms, 54 k-points, bands at 1 k-point): 2.2 min on 16 vCPUs (AMD EPYC).", "Our DFT code, r²SCAN single point (16 atoms, 36 k-points): 8 s on 4 vCPUs (AMD EPYC 9R45).", "Our DFT code, HSE06 single point with band energies (16 atoms, 54 k-points, bands at 1 k-point): 3.1 min on 16 vCPUs (AMD EPYC).", "Our DFT code, r²SCAN single point with band energies (16 atoms, 60 k-points, bands at 4 k-points): 22 s on 4 vCPUs (AMD EPYC).", "Our DFT code, r²SCAN DFPT Γ-point phonons, permittivity and Born charges with their ground state (16 atoms, 90 k-points, 384-point k-mesh for the field's response in a reduced basis): 13 min on 16 vCPUs (AMD EPYC).", "pydefect, finite-size charge corrections, 33 runs: 2 to 5 s each on 4 vCPUs (AMD EPYC), summing to 1.7 min.", "Its runs, timed or not, include those on the perfect crystal, and the semilocal search for the defect's structures."]}}